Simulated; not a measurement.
{"formula": "C18H28FeN14O2Se2", "space_group": "P-1", "property": "magnetic ground state among collinear orders", "method": {"name": "r²SCAN+rVV10", "program": "dft", "known_error": "On insulators without a U in our tests, it told rightly whether a magnet has a net moment or is an antiferromagnet in 124 of 135, missed measured ordered moments by 0.4 μB on average, and gave an order to 9 of 22 that really have none. Its competing phases and elements may have used one too. Put on one zero, their energies agreed within 0.13 meV per atom in nine of ten, but about one magnetic run in fifty ended in another state."}, "notes": ["The gap in r²SCAN+rVV10 is typically 20 to 30% too narrow, by our tests."], "caution": "Some of these results are doubtful; see the notes after them.", "values": {"magnetic_order": "none", "kind_of_order_is_decided_in_this_method": true, "net_moment_μB_per_formula_unit": 0.0, "list_of_orders": [{"order": "spins opposed in all of the Fe–Fe pairs at 7.38 Å, all at 9.15 Å and none at 10.22 Å (3.2 μB on Fe)", "energy_meV_per_magnetic_atom": -0.2}, {"order": "spins opposed in all of the Fe–Fe pairs at 7.38 Å, all at 9.15 Å and all at 10.22 Å (3.2 μB on Fe)", "energy_meV_per_magnetic_atom": -0.2}, {"order": "parallel spins (3.2 μB on Fe)", "energy_meV_per_magnetic_atom": 0}, {"order": "spins opposed in none of the Fe–Fe pairs at 7.38 Å, none at 9.15 Å and all at 10.22 Å (3.2 μB on Fe)", "energy_meV_per_magnetic_atom": 0.0}]}, "structure": {"cell": {"a": 7.381, "b": 9.149, "c": 10.219, "alpha": 114.76, "beta": 91.77, "gamma": 96.06}, "sites": [["Fe", "1a", 0, 0, 0], ["C", "2i", 0.0758, 0.8258, 0.6904], ["C", "2i", 0.1502, 0.7047, 0.0013], ["C", "2i", 0.1571, 0.0793, 0.7696], ["C", "2i", 0.2648, 0.0824, 0.5398], ["C", "2i", 0.2983, 0.269, 0.1568], ["C", "2i", 0.3842, 0.049, 0.1409], ["C", "2i", 0.4082, 0.5038, 0.5322], ["C", "2i", 0.4259, 0.544, 0.6924], ["C", "2i", 0.4711, 0.0845, 0.5362], ["O", "2i", 0.0166, 0.5697, 0.3121], ["N", "2i", 0.0741, 0.8013, 0.9826], ["N", "2i", 0.0859, 0.9673, 0.8111], ["N", "2i", 0.1348, 0.8454, 0.5775], ["N", "2i", 0.1866, 0.0072, 0.6296], ["N", "2i", 0.2429, 0.1098, 0.1005], ["N", "2i", 0.4638, 0.2999, 0.2257], ["N", "2i", 0.4795, 0.8391, 0.7824], ["H", "2i", -0.0652, 0.4251, 0.7733], ["H", "2i", 0.0274, 0.7082, 0.6868], ["H", "2i", 0.0756, 0.6679, 0.3928], ["H", "2i", 0.1849, 0.2088, 0.8353], ["H", "2i", 0.1962, 0.0146, 0.4312], ["H", "2i", 0.2272, 0.2052, 0.5834], ["H", "2i", 0.2222, 0.3603, 0.1503], ["H", "2i", 0.2922, 0.5471, 0.735], ["H", "2i", 0.3211, 0.387, 0.4775], ["H", "2i", 0.3347, 0.5932, 0.5153], ["H", "2i", 0.3877, 0.922, 0.1128], ["H", "2i", 0.4636, 0.8509, 0.3533], ["H", "2i", 0.4832, 0.8446, 0.5232], ["H", "2i", 0.4948, 0.455, 0.7133], ["Se", "2i", 0.2889, 0.5745, 0.0357]], "relaxed_in": "r²SCAN+rVV10", "starting_structure": "a measured one from the Crystallography Open Database"}, "ground_state": {"method": "r²SCAN+rVV10", "program": "dft", "energy_above_hull_meV_per_atom": 198}, "notes_on_the_results": {"notes": ["By their coarse meshes of k-points, the list's energies can be several meV off.", "Its volume ends 10% smaller than in the measured structure from which it began. The calculation leaves out thermal and zero-point expansion.", "An atom of Fe has a shortest bond of 1.89 Å, against 2.14 in the starting structure. So it may have ended in a lower spin state than the real crystal's, and then the structure, moments and gap aren't the real one's.", "This is the lowest state found from 15 collinear starts. The list's distances and energies, per Fe, are from rougher runs with fewer k-points, on one structure close to the final one. With the two compared states relaxed and with the full k-points, this state lies 490 meV per Fe below parallel spins. The list leaves out further states, from 0.0 up."]}}